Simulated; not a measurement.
{"formula": "WMoO6", "space_group": "P2_1/c", "property": "phonon spectrum", "method": {"name": "harmonic phonons by finite displacements in r²SCAN", "program": "Our DFT code for the forces and phonopy 4.13 for the interpolation, with our own scripts for the force constants and sums", "known_error": "In our tests of r²SCAN, 11 of 136 crystals with a measured structure had an imaginary mode, and in 7 crystals whose lowest mode was at 20i to 73i cm⁻¹, VASP's lay within 9 cm⁻¹ of it."}, "notes": ["The force constants are from frozen waves at 8 distinct wavevectors, on a superlattice that is at least 10 Å across.", "The LO–TO splitting is from Born charges and ε∞ found by perturbation theory in our DFT code with r²SCAN.", "The zone's boundary is listed only where a wave doubles the cell.", "The dispersion's lines are in the reciprocal axes of the conventional cell, and run from Γ up to the wave that doubles the primitive cell. A point with * is interpolated, which is least sure for the lowest branches, and can make a real mode imaginary. At ζ = 0 the longitudinal modes have their shift for that direction.", "A negative frequency is an imaginary one.", "Wavevectors q are in the reciprocal axes of the conventional cell.", "The values leave out spin–orbit coupling."], "caution": "Some of these results are doubtful; see the notes after them.", "structure": {"cell": {"a": 5.208, "b": 5.319, "c": 9.074, "beta": 125.02}, "sites": [["W", "2a", 0, 0, 0], ["Mo", "2d", 0.5, 0, 0.5], ["O", "4e", 0.1781, 0.2167, 0.4626], ["O", "4e", 0.2476, 0.7171, 0.4626], ["O", "4e", 0.3247, 0.0095, 0.2503]], "relaxed_in": "r²SCAN", "starting_structure": "a calculated one from the Materials Project"}, "values": {"has_imaginary_modes": true, "most_imaginary_frequency_cm-1": -353, "most_imaginary_at": "Γ", "highest_frequency_cm-1": 1030, "optical_frequencies_at_gamma_cm-1": [-353, -343, -341, -274, -262, -190, 89, 96, 108, 108, 144, 208, 211, 225, 227, 230, 245, 287, 310, 328, 341, 350, 359, 360, 373, 374, 410, 416, 432, 433, 442, 443, 450, 463, 466, 476, 498, 510, 538, 544, 548, 552, 940, 991, 1030], "frequencies_at_zone_boundary_cm-1": {"q = (0, 0, 1/2)": [-307, -307, -291, -291, 64, 64, 66, 66, 116, 116, 144, 144, 166, 166, 185, 185, 252, 252, 255, 255, 278, 278, 316, 316, 346, 346, 383, 383, 420, 420, 435, 435, 445, 445, 451, 451, 477, 477, 501, 501, 524, 524, 536, 536, 918, 918, 1012, 1012], "q = (1/2, 1/2, 1/2)": [-274, -274, -270, -270, -190, -190, 88, 88, 90, 90, 151, 151, 212, 212, 250, 250, 251, 251, 304, 304, 314, 314, 322, 322, 366, 366, 368, 368, 411, 411, 418, 418, 425, 425, 454, 454, 460, 460, 505, 505, 506, 506, 543, 543, 942, 942, 990, 990], "q = (0, 1/2, 0)": [-246, -246, 30, 30, 111, 111, 155, 155, 163, 163, 179, 179, 186, 186, 210, 210, 229, 229, 243, 243, 290, 290, 323, 323, 344, 344, 382, 382, 387, 387, 423, 423, 431, 431, 450, 450, 487, 487, 520, 520, 530, 530, 572, 572, 945, 945, 993, 993], "q = (1/2, 0, 1/2)": [-242, -242, 29, 29, 118, 118, 129, 129, 138, 138, 162, 162, 193, 193, 219, 219, 232, 232, 252, 252, 271, 271, 316, 316, 344, 344, 379, 379, 385, 385, 410, 410, 447, 447, 458, 458, 495, 495, 510, 510, 531, 531, 563, 563, 944, 944, 993, 993], "q = (1/2, 1/2, 0)": [-216, -216, -215, -215, 140, 140, 166, 166, 184, 184, 194, 194, 206, 206, 223, 223, 263, 263, 274, 274, 286, 286, 305, 305, 347, 347, 353, 353, 408, 408, 411, 411, 448, 448, 454, 454, 477, 477, 484, 484, 540, 540, 561, 561, 959, 959, 975, 975], "q = (1/2, 0, 0)": [-28, -26, 46, 56, 83, 91, 99, 118, 130, 139, 151, 158, 163, 191, 202, 205, 224, 226, 235, 246, 279, 285, 330, 334, 357, 366, 368, 370, 385, 387, 390, 397, 428, 431, 448, 449, 507, 516, 523, 529, 540, 548, 550, 556, 957, 958, 985, 986], "q = (0, 1/2, 1/2)": [32, 32, 42, 42, 98, 98, 110, 110, 145, 145, 177, 177, 179, 179, 207, 207, 223, 223, 236, 236, 288, 288, 329, 329, 367, 367, 373, 373, 384, 384, 391, 391, 423, 423, 445, 445, 517, 517, 528, 528, 548, 548, 556, 556, 958, 958, 986, 986]}, "dispersion_cm-1": {"(ζ, 0, 0)": {"ζ = 0": [-353, -342, -274, -262, -190, 0, 0, 0, 89, 96, 108, 108, 144, 208, 211, 225, 227, 230, 242, 287, 302, 317, 328, 341, 350, 360, 368, 374, 407, 416, 432, 433, 442, 443, 450, 450, 463, 466, 476, 499, 510, 538, 545, 552, 877, 940, 991, 1030], "ζ = 1/4*": [-271, -261, -230, -135, -122, 69, 87, 104, 125, 145, 156, 164, 182, 190, 194, 214, 228, 251, 262, 267, 274, 301, 319, 324, 341, 360, 360, 369, 386, 414, 419, 425, 438, 441, 449, 451, 484, 491, 492, 518, 528, 541, 545, 554, 906, 943, 990, 1019], "ζ = 1/2": [-28, -26, 46, 56, 83, 91, 99, 118, 130, 139, 151, 158, 163, 191, 202, 205, 224, 226, 235, 246, 279, 285, 330, 334, 357, 366, 368, 370, 385, 387, 390, 397, 428, 431, 448, 449, 507, 516, 523, 529, 540, 548, 550, 556, 957, 958, 985, 986]}, "(0, ζ, 0)": {"ζ = 0": [-343, -341, -274, -262, -190, 0, 0, 0, 89, 96, 108, 108, 144, 209, 209, 225, 227, 230, 245, 283, 310, 328, 341, 350, 359, 359, 360, 373, 399, 410, 418, 433, 442, 442, 443, 450, 466, 466, 476, 498, 510, 544, 548, 552, 877, 940, 991, 1030], "ζ = 1/4*": [-314, -253, -220, -192, -119, 54, 76, 80, 133, 147, 147, 172, 192, 207, 213, 217, 237, 238, 255, 275, 277, 303, 324, 327, 343, 349, 368, 380, 395, 404, 424, 437, 439, 445, 446, 455, 467, 469, 489, 514, 519, 539, 558, 564, 900, 948, 982, 1025], "ζ = 1/2": [-246, -246, 30, 30, 111, 111, 155, 155, 163, 163, 179, 179, 186, 186, 210, 210, 229, 229, 243, 243, 290, 290, 323, 323, 344, 344, 382, 382, 387, 387, 423, 423, 431, 431, 450, 450, 487, 487, 520, 520, 530, 530, 572, 572, 945, 945, 993, 993]}, "(0, 0, ζ)": {"ζ = 0": [-353, -341, -274, -262, -190, 0, 0, 0, 89, 96, 108, 108, 144, 208, 211, 225, 227, 230, 244, 287, 307, 312, 328, 341, 350, 360, 371, 374, 409, 416, 432, 433, 441, 442, 443, 450, 463, 466, 476, 501, 510, 538, 548, 552, 876, 940, 991, 1030], "ζ = 1/4*": [-338, -325, -282, -268, -140, 35, 36, 67, 83, 89, 126, 136, 138, 202, 204, 232, 235, 235, 240, 279, 283, 302, 321, 341, 345, 354, 368, 380, 410, 427, 433, 439, 441, 446, 447, 449, 460, 472, 481, 507, 519, 534, 539, 546, 890, 935, 997, 1025], "ζ = 1/2": [-307, -307, -291, -291, 64, 64, 66, 66, 116, 116, 144, 144, 166, 166, 185, 185, 252, 252, 255, 255, 278, 278, 316, 316, 346, 346, 383, 383, 420, 420, 435, 435, 445, 445, 451, 451, 477, 477, 501, 501, 524, 524, 536, 536, 918, 918, 1012, 1012]}}, "density_of_states": {"bin_width_cm-1": 100, "percent_of_modes": [4, 15, 16, 16, 19, 12, 0, 0, 0, 7, 1], "percent_imaginary": 9.3}, "mean_frequency_cm-1": null, "zero_point_energy_meV_per_atom": null, "vibrational_entropy_J_per_K_mol_atoms": null, "isochoric_heat_capacity_J_per_K_mol_atoms": null}, "ground_state": {"method": "r²SCAN", "program": "our DFT code", "energy_above_hull_meV_per_atom": 75, "magnetic_order": "none"}, "notes_on_the_results": {"notes": ["There are imaginary modes at 7 of the 8 wavevectors that were calculated. The lowest calculated mode is 353i cm⁻¹ at Γ. It has 73% of its kinetic energy on O, 14% on Mo and 13% on W, and moves the atoms mostly along b. O moves furthest. So the crystal would distort at 0 K.", "The optical frequencies at Γ are without the shift of the longitudinal modes, which takes none above the highest.", "The sums over the modes don't count as values, since they need every mode to be real. With every imaginary mode, which is 9.3% of all, taken as a real one of the same size, the sums over the zone give a mean frequency of 369 cm⁻¹, a zero-point energy of 68.7 meV per atom, and at 298 K an entropy of 18.8 and a heat capacity of 19.0 J/(K·mol of atoms). The lowest gap in the spectrum runs from 572 to 876 cm⁻¹.", "The remaining notes are on the crystal's structure and ground state.", "Another structure of this formula, one from our own calculations in space group Pmn2_1, lies 72 meV per atom below the crystal.", "At its size, the gap in r²SCAN is typically 20 to 40% too narrow, by our tests, and can be under half the real one."]}, "run_times": {"this_property": ["Our DFT code, r²SCAN single point, 118 runs: from 14 s (16 atoms, 256 k-points) to 51 s (32 atoms, 128 k-points) on 16 vCPUs (AMD EPYC), summing to 68 min.", "Our DFT code, r²SCAN DFPT permittivity and Born charges with their ground state (16 atoms, 120 k-points, further k-points of its own for the field's response): 57 s on 16 vCPUs (AMD EPYC).", "phonopy, phonon spectrum and thermal properties from given force constants (16 atoms): 15 s on 4 vCPUs (Intel Xeon).", "phonopy, phonon density of states from given force constants (16 atoms): 6 s on 4 vCPUs (Intel Xeon).", "phonopy, phonon dispersion from given force constants (16 atoms): 2 s on 4 vCPUs (Intel Xeon).", "Together these used 18 vCPU-hours."]}}